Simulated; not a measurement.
{"series": "Crystals of M(C13H21)(Me)3 (C13H21 is CC(C)(C)c1cc[c-](C(C)(C)C)c1; Me is [CH3-])", "what_changes": "the metal M, or the crystal's form", "about": "These values are gathered from the members' own records, and the series may have further members that aren't given here. A pair of members is compared in the methods that have both. The methods disagree on it if two put it in opposite orders, each by more than any stated margin, and it's otherwise too close to tell if one is within that margin. Signs are counted likewise. A percentage is null where the mean size is within the margin. Agreement between methods doesn't show that they're right.", "quantities": [{"quantity": "the static energy of sublimation, in kJ/mol", "methods_and_checks": ["Plane-wave PAW DFT in VASP 6.6.1, at 520 eV, without spin–orbit coupling. rev-vdW-DF2 relaxed the crystal, with its cell and in its starting symmetry unless a mode at Γ proved clearly unstable, and the free molecule. r²SCAN-D4, r²SCAN+rVV10 and, in all but the dearest crystals, PBE0-D4 are single points on those structures. The compound is taken to stay this crystal and to evaporate whole: melting, other crystal forms, the loss of a ligand and decomposition weren't calculated, so a value doesn't show that it can be sublimed. In a check against measurements, rev-vdW-DF2 met our marks for enthalpies and temperatures, but missed our mark for changes between like compounds. They're mostly halides, carbonyls, cyclopentadienyls and β-diketonates, with no amide or alkoxide. Some vibrations, single points and gases' shapes were redone after its first scores. On 69 measured crystals the enthalpy's mean error was 13% in rev-vdW-DF2, 13% in r²SCAN-D4, 19% in r²SCAN+rVV10 and 11% in PBE0-D4, with biases of +8%, +3%, +17% and +3%. Part of that is the measurements', as two of one compound differ by 13% on average, in the 39 that have several. In rev-vdW-DF2 the change between 92 like pairs was off by 14 kJ/mol (81% of its mean size), with the right sign in 40 of the 53 changes of 10 kJ/mol or more. On 29, the kelvins at which a measured pressure is reached were off by 8%, 12%, 8% and 12%, in that order of methods, and the pressures by a mean 1.0, 1.6, 1.0 and 1.7 powers of ten. For the 16 metal-organics, hypothetical packings included, log10 of the calculated pressure over the measured one averaged +1.2, +1.9, +0.1 and +2.4, and 9 M(acac)3's entropies of sublimation were 12 to 20% too high, which r²SCAN+rVV10's high enthalpies offset. Hypothetical packings were off by 24% in 25 enthalpies and 15% in 6 temperatures, in rev-vdW-DF2. The worst temperature, ZrBr4's, was off by -44%."], "members": [{"member": "Ti(C13H21)(Me)3 in P2_1/c, hypothetical, packed as its analogue in COD 2240535", "rev-vdW-DF2": 99.0, "r²SCAN-D4": 84.0, "r²SCAN+rVV10": 100.4, "PBE0-D4": 79.1}, {"member": "Zr(C13H21)(Me)3 in P2_1/c, hypothetical, packed as its analogue in COD 2240535", "rev-vdW-DF2": 101.6, "r²SCAN-D4": 84.4, "r²SCAN+rVV10": 102.2, "PBE0-D4": 80.6}, {"member": "Hf(C13H21)(Me)3 in P2_1/c, COD 2240535", "rev-vdW-DF2": 101.9, "r²SCAN-D4": 84.2, "r²SCAN+rVV10": 102.4, "PBE0-D4": 80.7}], "agreement": {"margin": 2.0, "all methods": {"on_each_member's_sign": {"agree": 3, "disagree": 0}, "on_each_pair's_order": {"agree": 0, "disagree": 0, "too_close_to_tell": 3}}, "r²SCAN-D4 against rev-vdW-DF2": {"on_each_member's_sign": {"agree": 3, "disagree": 0}, "on_each_pair's_order": {"agree": 0, "disagree": 0, "too_close_to_tell": 3}, "mean_difference": -16.6, "mean_absolute_difference_as_percent_of_the_mean_size": 16.5, "mean_absolute_difference_in_changes_between_members_as_percent_of_their_mean_size": null}, "r²SCAN+rVV10 against rev-vdW-DF2": {"on_each_member's_sign": {"agree": 3, "disagree": 0}, "on_each_pair's_order": {"agree": 0, "disagree": 0, "too_close_to_tell": 3}, "mean_difference": 0.833, "mean_absolute_difference_as_percent_of_the_mean_size": 0.8, "mean_absolute_difference_in_changes_between_members_as_percent_of_their_mean_size": null}, "PBE0-D4 against rev-vdW-DF2": {"on_each_member's_sign": {"agree": 3, "disagree": 0}, "on_each_pair's_order": {"agree": 0, "disagree": 0, "too_close_to_tell": 3}, "mean_difference": -20.7, "mean_absolute_difference_as_percent_of_the_mean_size": 20.5, "mean_absolute_difference_in_changes_between_members_as_percent_of_their_mean_size": null}}}]}